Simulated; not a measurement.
{"formula": "As2S5", "space_group": "Fdd2", "property": "surface energy and band edges", "of": {"face": "(0 1 1)", "terminations": ["As, with S at 0.78 Å beneath it as cut", "S, with As at 0.36 Å beneath it as cut"]}, "method": {"name": "r²SCAN+rVV10 on a slab", "program": "dft"}, "notes": ["The cut breaks 3.1 As–S (2.27 to 2.35 Å) bonds per nm², for the two new faces together.", "The slab's two sides differ, so its energy and stress are their means, and any pair of numbers is in the order of the terminations.", "The slab is bare and stoichiometric. A learned potential (PET-OMat) chose its cut.", "The remaining notes are on the crystal's structure and ground state.", "The gap in r²SCAN+rVV10 is typically 20 to 30% too narrow, by our tests."], "caution": "Some of these results are doubtful; see the notes after them.", "structure": {"cell": {"a": 10.82, "b": 22.8, "c": 6.249}, "sites": [["As", "16b", 0.0808, 0.0623, 0], ["S", "8a", 0, 0, 0.2463], ["S", "16b", 0.0248, 0.1501, 0.1467], ["S", "16b", 0.0815, 0.4423, 0.2496]], "relaxed_in": "r²SCAN+rVV10", "starting_structure": "a calculated one from the Open Quantum Materials Database", "slab": {"atoms": 84, "thickness_A": 18.1, "surface_cell": {"a": 10.82, "b": 11.82, "gamma": 90.0}}}, "values": {"mean_surface_energy_J_per_m2": null, "ionisation_energy_eV": null, "electron_affinity_eV": null}, "ground_state": {"method": "r²SCAN+rVV10", "program": "dft", "energy_above_hull_meV_per_atom": 65, "magnetic_order": "none"}, "notes_on_the_results": {"notes": ["As cut, the slab has an electric field inside, from a polar cut or from charge that passes between its sides, and it wasn't relaxed. Another termination of this face needn't have one. Such a field tilts a slab's levels, and makes its energy depend on its thickness. So its figures are unreliable, and none is given as a value."], "on_the_method": {"known_error": "None applies, since it gives no value."}}, "run_times": {"this_property": ["The learned potential PET-OMat, first guess at the structure, which DFT may not use (14 atoms): 14 s on 4 vCPUs (Intel Xeon).", "The learned potential PET-OMat, screening and relaxations of candidate slabs, 4 runs (at most 128 atoms): from 65 s (1 face) to 7.2 min (12 faces) on 16 vCPUs, summing to 14 min.", "r²SCAN+rVV10 single point, 14 runs: from 12 s (28 atoms, 8 k-points, cell with vacuum) to 4.2 min (84 atoms, 25 k-points, cell with vacuum) on 16 vCPUs (AMD EPYC), summing to 18 min.", "r²SCAN+rVV10 single point, 8 runs: from 8 s (14 atoms, 32 k-points) to 86 s (42 atoms, 8 k-points, cell with vacuum) on 4 vCPUs, summing to 4.8 min.", "r²SCAN+rVV10 relaxation in a fixed cell, 4 runs (6 k-points, cell with vacuum): from 51 s (28 atoms, 11 steps) to 94 s (28 atoms, 19 steps) on 16 vCPUs (AMD EPYC), summing to 4.5 min.", "r²SCAN+rVV10 relaxation in a fixed cell (42 atoms, 6 k-points, cell with vacuum, 9 steps): 2.9 min on 4 vCPUs (Intel Xeon 6975P-C).", "r²SCAN+rVV10 single point with band energies, 2 runs (42 atoms, 8 k-points, bands at 17 k-points, cell with vacuum): 52 to 53 s each on 16 vCPUs (AMD EPYC).", "r²SCAN+rVV10 single point with band energies, 2 runs (14 atoms, bands at 1 k-point): 17 s (32 k-points) and 30 s (20 k-points) on 4 vCPUs (AMD EPYC).", "HSE06 single point with band energies (14 atoms, 32 k-points, bands at 5 k-points): 32 s on 16 vCPUs (AMD EPYC).", "HSE06 single point, 2 runs (28 atoms, 4 k-points, cell with vacuum): 2.5 to 2.9 min each on 16 vCPUs (AMD EPYC).", "Together these used 12 vCPU-hours.", "These runs were for 7 cuts of its faces together."]}}